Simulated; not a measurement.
{"formula": "CsMnBi", "space_group": "P4/nmm", "property": "infrared spectrum", "method": {"name": "r²SCAN+rVV10, from the harmonic vibrations at Γ and the Born charges, with those charges from Berry phases, and with the electronic permittivity in PBEsol+U (U = 3.9 eV on Mn)", "program": "dft", "known_error": "In our tests of r²SCAN on 200 measured infrared and Raman lines of 41 crystals, half of the frequencies were within 1.6% and nine in ten within 7%, soft ones worst, but no intensity was compared with a measurement; none of those tests was on a magnet."}, "notes": ["By symmetry, the optical modes are 2A1g + B1g + 3Eg, seen in Raman spectra alone; and 2A2u + 2Eu, seen in infrared spectra alone.", "Only a few kinds of bond are examined in naming a mode's motion, so it may also stretch others.", "The lines are at their harmonic, transverse frequencies. Stability away from Γ wasn't calculated. Intensities are areas, averaged over directions and for a mole of the formula as it's written. A relative one has the largest as 100, and is null where symmetry forbids the line. Brackets give the direction of the field that is absorbed. Only the main shares of the kinetic energy are given.", "The remaining notes are on the crystal's structure and ground state.", "The ground state's two gaps alone don't show whether spin–orbit coupling has inverted the bands.", "Without spin–orbit coupling, the gap in r²SCAN+rVV10 of a compound of Pb, Bi or Po can be far wider than the real one, as it is in PbTe and Bi₂Te₃.", "With spin–orbit coupling a gap in r²SCAN+rVV10 is usually too narrow, unless the bands are inverted, so it needn't be nearer the real one than the gap without.", "r²SCAN+rVV10 can choose the wrong magnetic order, or give one to a crystal that really has none."], "caution": "Some of these results are doubtful; see the notes after them.", "values": {"infrared_active_lines": 4, "strongest_line_cm-1": 147, "its_intensity_km_per_mol": 185, "total_intensity_km_per_mol": 230, "highest_polar_longitudinal_frequency_cm-1": 173, "lines": [{"frequency_cm-1": 44, "symmetry": "Eg", "relative_intensity": null, "raman_active": true, "kinetic_energy": "Bi 53%, Cs 38%"}, {"frequency_cm-1": 64, "symmetry": "A1g", "relative_intensity": null, "raman_active": true, "kinetic_energy": "Cs 89%"}, {"frequency_cm-1": 66, "symmetry": "A2u (∥ c)", "relative_intensity": 11, "raman_active": false, "kinetic_energy": "Cs 66%, Bi 31%"}, {"frequency_cm-1": 68, "symmetry": "Eg", "relative_intensity": null, "raman_active": true, "kinetic_energy": "Cs 61%, Bi 26%"}, {"frequency_cm-1": 68, "symmetry": "Eu (⊥ c)", "relative_intensity": 11, "raman_active": false, "kinetic_energy": "Cs 66%, Bi 25%"}, {"frequency_cm-1": 87, "symmetry": "A1g", "relative_intensity": null, "raman_active": true, "kinetic_energy": "Bi 89%"}, {"frequency_cm-1": 139, "symmetry": "B1g", "relative_intensity": null, "raman_active": true, "kinetic_energy": "Mn 100%", "motion": "stretches Mn–Bi"}, {"frequency_cm-1": 143, "symmetry": "Eg", "relative_intensity": null, "raman_active": true, "kinetic_energy": "Mn 77%, Bi 22%", "motion": "stretches Mn–Bi"}, {"frequency_cm-1": 147, "symmetry": "Eu (⊥ c)", "relative_intensity": 100, "raman_active": false, "kinetic_energy": "Mn 78%, Bi 22%", "motion": "stretches Mn–Bi"}, {"frequency_cm-1": 173, "symmetry": "A2u (∥ c)", "relative_intensity": 2, "raman_active": false, "kinetic_energy": "Mn 83%, Bi 16%", "motion": "stretches Mn–Bi"}]}, "structure": {"origin_choice": 2, "cell": {"a": 4.841, "c": 9}, "sites": [["Cs", "2c", 0.25, 0.25, 0.3549], ["Mn", "2a", 0.75, 0.25, 0], ["Bi", "2c", 0.25, 0.25, 0.825]], "relaxed_in": "r²SCAN+rVV10", "starting_structure": "a calculated one from the Materials Project"}, "ground_state": {"method": "r²SCAN+rVV10", "program": "dft", "energy_above_hull_meV_per_atom": 0, "magnetic_order": "antiferromagnetic"}, "notes_on_the_results": {"notes": ["HSE06 gave no electronic permittivity. The response to a field didn't converge with the k-points of our usual mesh, and no finer one was run. So PBEsol stood in for HSE06, with a U of 3.9 eV on Mn. In our tests PBEsol+U's value was 8 to 34% above HSE06's in seven magnets, and 81% in one with a narrow gap, so it doesn't compare well with another crystal's in HSE06.", "The Born charges, as means over directions and each element's atoms, are 1.14 for Cs, 1.28 for Mn and −2.42 for Bi. A line's dipole needn't follow from the mean Born charges, since their principal values run from 0.27 to 1.79 for Mn and from −2.85 to −1.56 for Bi.", "Spin–orbit coupling may invert the bands, and these values, which leave it out, could then be far off."]}, "run_times": {"this_property": ["r²SCAN+rVV10 finite-difference Γ-point phonons with their ground state (12 atoms, 50 k-points, spin-polarised): 46 s on 16 vCPUs (AMD EPYC).", "r²SCAN+rVV10 single point with Berry-phase polarisation, 9 runs (12 atoms, 192 k-points, spin-polarised): 10 to 35 s each on 16 vCPUs (AMD EPYC), summing to 3.4 min.", "HSE06 single point (12 atoms, 32 k-points, spin-polarised): 37 s on 16 vCPUs (AMD EPYC).", "HSE06 DFPT permittivity and Born charges with their ground state (12 atoms, 32 k-points, spin-polarised): 14 min on 32 vCPUs (AMD EPYC).", "PBEsol+U single point, 2 runs (12 atoms, spin-polarised): 8 s (32 k-points) and 12 s (128 k-points) on 4 vCPUs (AMD EPYC).", "PBEsol+U single point with band energies (12 atoms, 128 k-points, bands at 40 k-points, spin-polarised): 8 s on 16 vCPUs (AMD EPYC).", "PBEsol+U single point with band energies (12 atoms, 128 k-points, bands at 3 k-points, spin-polarised): 11 s on 4 vCPUs (AMD EPYC).", "PBEsol+U DFPT permittivity and Born charges with their ground state (12 atoms, 128 k-points, further k-points of its own for the field's response, spin-polarised): 76 s on 16 vCPUs (AMD EPYC).", "Together these used 9.3 vCPU-hours."]}}